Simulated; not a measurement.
{"formula": "RuRh2Pt", "space_group": "I-4m2", "property": "Bader charges", "method": {"name": "r²SCAN, with Bader's analysis of the density", "program": "our DFT code", "known_error": "In our tests on over 100 crystals, our DFT code's and VASP's mean charges of an element differed by 0.01 e in the median, and by about 0.3 e at most, in perchlorates, where our DFT code's match a calculation with all the electrons."}, "notes": ["A Bader charge is not an oxidation state: in a salt it's usually smaller, and in an alloy it also counts how the atoms share the space.", "Our own script averages the atoms' charges, and gives any maximum of the density on a bond between two like atoms of a non-metal or metalloid to those atoms.", "Electrons between the atoms, as in an electride, count as an atom's unless the density has a maximum there.", "The values leave out spin–orbit coupling."], "values": {"mean_charges_e": {"Ru": 0.31, "Rh": 0.03, "Pt": -0.37}, "mean_basin_volumes_Å3": {"Ru": 13.4, "Rh": 13.5, "Pt": 15.7}}, "structure": {"cell": {"a": 3.817, "c": 7.7}, "sites": [["Ru", "2a", 0, 0, 0], ["Rh", "2b", 0, 0, 0.5], ["Rh", "2c", 0, 0.5, 0.25], ["Pt", "2d", 0, 0.5, 0.75]], "relaxed_in": "r²SCAN", "starting_structure": "a calculated one from the Alexandria database"}, "ground_state": {"method": "r²SCAN", "program": "our DFT code", "energy_above_hull_meV_per_atom": 48, "magnetic_order": "none"}, "notes_on_the_results": {"notes": ["The remaining notes are on the crystal's structure and ground state.", "The crystal lies 48 meV per atom above another structure of this formula, one from our own calculations in space group P4/mmm."]}, "run_times": {"this_property": ["Our DFT code, r²SCAN single point with Bader charges (4 atoms, 3,888 k-points): 41 s on 4 vCPUs (Intel Xeon)."]}}